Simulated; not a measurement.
{"formula": "TiPtCu2Zn", "space_group": "P2_1/m", "property": "plasma frequency and Fermi velocity", "method": {"name": "r²SCAN", "program": "The DFT code and BoltzTraP2 26.3.1", "known_error": "In our tests on 28 metals, its plasma frequencies missed the measured ones by 13% in the median and were mostly too high, most of all in the magnets Fe and FeSn, at 1.7 and 2.6 times the measured."}, "notes": ["BoltzTraP2 interpolated the bands from 418 irreducible k-points. The sums over the Fermi surface are at 300 K, without spin–orbit coupling. The plasma frequency is Drude's, unscreened. All electrons are taken to have one mean free path λ, which isn't calculated. Correlations that make electrons heavier are left out."], "structure": {"cell": {"a": 4.663, "b": 4.407, "c": 6.989, "beta": 109.28}, "sites": [["Ti", "2e", 0.2376, 0.25, 0.2087], ["Pt", "2e", 0.0689, 0.25, 0.8025], ["Cu", "2e", 0.4583, 0.25, 0.6005], ["Cu", "2e", 0.8381, 0.25, 0.4059], ["Zn", "2e", 0.6524, 0.25, 0.9983]], "relaxed_in": "r²SCAN", "starting_structure": "a calculated one from the Alexandria database"}, "values": {"plasma_frequency_eV": 3.23, "rms_fermi_velocity_1e5_m_per_s": 3.76, "resistivity_times_mean_free_path_1e-16_ohm_m2": 18.5, "lowest_plasma_frequency_eV": 2.28, "highest_plasma_frequency_eV": 3.72, "resistivity_times_mean_free_path_along_best_axis_1e-16_ohm_m2": 14.3, "resistivity_times_mean_free_path_along_worst_axis_1e-16_ohm_m2": 36.3}, "ground_state": {"method": "r²SCAN", "program": "dft", "energy_above_hull_meV_per_atom": 84, "magnetic_order": "none"}, "notes_on_the_results": {"notes": ["The plasma frequency is 3.72 eV along b, 3.50 at 3° from a and 2.28 at 3° from the normal to the ab plane, with a root mean square of 3.23. On their own k-mesh, these sums have 0.38 states per eV and atom at the Fermi level.", "The resistivity times λ is 14.3 × 10⁻¹⁶ Ω m² along b, 15.5 at 2° from a and 36.3 at 2° from the normal to the ab plane, with a harmonic mean of 18.5."]}, "run_times": {"this_property": ["r²SCAN single point with band energies, 3 runs (10 atoms, 324 k-points): from 13 s (bands at 164 k-points) to 17 s (bands at 418 k-points) on 16 vCPUs (AMD EPYC), summing to 44 s.", "BoltzTraP2, band interpolation and Boltzmann transport, 2 runs (10 atoms): 2 s (5 bands, 164 irreducible k-points) and 3 s (6 bands, 418 irreducible k-points) on 4 vCPUs (AMD EPYC).", "Together these used 12 vCPU-minutes."]}}